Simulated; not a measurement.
{"title": "CHF₃ breaking the last Si–N back bond of (*N)SiF₃, on β-Si₃N₄(0001) with 6.0 NH₂ and 6.0 NH per nm² (after 2 HF)", "sort": "cleavage of the last back bond", "process": "chemical etching, by neutral molecules or atoms in a vacuum, with no ions, light or solvent", "equation": "(*N)SiF₃ + CHF₃(g) → *N(CHF₂) + SiF₄(g)", "notation": "A star marks an atom that is bound to the rest of the solid, a dot a dangling bond, and (g) one molecule or atom in the gas.", "surface": "β-Si₃N₄(0001) with 6.0 NH₂ and 6.0 NH per nm². On the reacting Si atom, F took the place of NH₂. The surface had already been through (*N)₂(*NH)SiF + HF(g) → (*N)₂SiF₂···*NH₂. Then came (*N)₂SiF₂ + HF(g) → (*N)SiF₃ + *NH. Each earlier step gave the lowest such product that a search found, whatever its barrier. In the form from which the energies count, the reacting atom also has a dative bond (Si85–N148), which the step's equation leaves out.", "molecules": ["CHF₃, trifluoromethane"], "series": [{"series": "A molecule breaks one of a surface atom's bonds (the proton's relay: none; the surface: β-Si₃N₄(0001) with 6.0 NH₂ and 6.0 NH per nm²; the site: 1; the bond: to *N (a back bond); the atom's end groups: F₃; the atom's bonds to the solid: 1; the earlier steps: 2 × HF)", "what_changes": "the etchant", "here": "CHF₃"}, {"series": "A molecule breaks one of a surface atom's bonds (the etchant: CHF₃; the proton's relay: none; the atom's end groups: F₃; the atom's bonds to the solid: 1; the earlier steps: 2 × HF; the kind of bond: one to the solid)", "what_changes": "the surface and its site", "here": "β-Si₃N₄(0001) with 6.0 NH₂ and 6.0 NH per nm²; site 1; (*N)SiF₃; bond to *N (a back bond)"}, {"series": "A molecule breaks one of a surface atom's bonds (the etchant: CHF₃; the proton's relay: none; the surface: β-Si₃N₄(0001) with 6.0 NH₂ and 6.0 NH per nm²; the site: 1; the atom's end groups at first: F; the kind of bond: one to the solid; the earlier steps' gas: HF)", "what_changes": "the number of earlier steps on that atom", "here": "2, (*N)SiF₃, bond to *N (a back bond)"}], "method": {"slab": "The slab was cut from the bulk crystal, with five atomic planes. Its lowest layers are held at the bulk's places, and their cut bonds are capped with H. Its top was annealed with the learned potential PET-MAD-S 1.6, and r²SCAN+rVV10 then chose among several forms. For this record DFT relaxed all but the 60 held atoms of the slab's 161 (Si₄₅N₆₈H₄₅F₃), in a periodic cell of 13.16 by 13.16 Å at 120° (1.50 nm²) that is 27.5 Å high. The cell's sides and the held atoms' places were set beforehand, with our DFT code, another plane-wave PAW code.", "dft": "Plane-wave PAW DFT in VASP 6.6.1, with a cutoff of 500 eV, the Γ point alone, Gaussian smearing of 0.01 eV and a dipole correction. Each gas is one molecule in a box, at the same cutoff. The PAW datasets are VASP's C_GW_new, F_GW_new, H_GW, N_GW_new and Si, whose projectors are applied in real space on slabs. Structures were converged on r²SCAN+rVV10's own forces, to 0.03 eV/Å unless a doubt says otherwise, by our optimiser, in which a learned potential only chooses the next point. Each energy is then a single point from a fresh start, with its total moment held at a whole number. Where a closed shell on a slab had orbitals that polarise easily, or a narrow gap, a start with opposed moments was tried too, and a triplet if that won, if the gap was narrow or, in r²SCAN+rVV10, if one atom had filled and empty levels close together. A molecule with a small gap was tried at other total moments. Other methods began from r²SCAN+rVV10's moments, and on a slab kept an open shell's total. The lowest state is given, and that search can miss a lower one. The values in HSE06-D3(BJ), rev-vdW-DF2 and RPBE are such single points on r²SCAN+rVV10's structures, and not those methods' own minima or saddles. RPBE has no dispersion term, so can put a state that dispersion binds, as it does a large adsorbed molecule, far too high. The values on a finer k-mesh are single points on the same structures. Short launches in RPBE start each run, seed its spins, and print the charges of r²SCAN+rVV10's orbitals, which they then hold still. Their energies and forces, of which VASP can warn, aren't used. HSE06's exact exchange is on VASP's coarser grid (PRECFOCK = Fast), which by an estimate puts about 1% of such cases off by 0.02 to 0.05 eV, or over 10% of a small value.", "search": "Paths were searched with the potential PET-MAD (PET-MAD-S 1.6, learned from r²SCAN without spin), with D3(BJ) added. From 1 choice of reacting atoms it relaxed 169 poses with the bonds half made, tried to climb from 20 of them to saddles, and drove the bonds from 16 other starts, and found 3 paths, repeats included. 2 of the lowest paths were then tried in DFT. The record gives one that runs downhill from the gas if there is one, and otherwise the lowest, preferring those without side reactions. Each saddle has a negative curvature in DFT, and was followed down on both sides. A lower path, or another reaction altogether, may exist. Any barrier between the gas and the path's start wasn't searched for in DFT. Beside those counts, a second search from 29 new starts, with another learned potential, offered DFT no further path. The lowest product was also sought by a second search, from new starts. DFT also relaxed 3 adsorbed forms that an earlier search had met on this surface, for this step or another. That gave the adsorbed complex.", "clusters": "A value “on a cluster” is the slab's in HSE06-D3(BJ), plus the named method's less HSE06-D3(BJ)'s on CH8F6N2Si3, which is cut from each structure around the reacting atoms, with H on its 5 cut bonds. A gas is its own cluster. Those runs are PySCF's, all-electron and scalar-relativistic (X2C), with density fitting and no counterpoise correction. The functionals are in x2c-TZVPPall with added diffuse functions, and the VV10 and rVV10 terms are evaluated on densities that were converged without them. Whatever the cluster leaves out, such as most of a molecule's binding by dispersion, stays the hybrid's. As a test of the cut, the change from r²SCAN+rVV10 to HSE06-D3(BJ) in the reaction energy differs by 0.10 eV between cluster and slab, or 34% of that value. In six steps of deposition, ωB97M-V's values on a cluster lay a mean 0.07 eV (6%) from its values on the whole slab in our DFT code, mostly binding more, and 0.19 eV (25%) for one adsorption.", "zero_point_terms": "They are harmonic, from the vibrations of 12 atoms at and around the reacting bonds, with all the others held. DFT's are from central differences of 0.03 Å, which soften the turning of an X–H, so that a free H₂'s or HF's reads up to about 200i cm⁻¹. "}, "known_errors": ["Where 17 saddles from the same search were set against experiments, mostly for small molecules on silicon and metals, r²SCAN+rVV10's energy from the gas was off by 0.38 eV on average (70% of their mean size), and too low in 16. Against seven measured activation energies of eliminations from silanes, halodisilanes and germanes in the gas, r²SCAN+rVV10 with zero-point terms was off by 0.18 eV on average (8%), and missed our mark on the changes between like reactions (0.28 eV off, or about 100% of their mean size). On those molecules ωB97M-V (7%) and CCSD(T) (5%) met our marks. The highest step of one atom's removal didn't predict the measured activation energies of eight whole etches of Si and SiO₂, and missed our mark. Three of those, all by halogens or their atoms, had a stage for which no path to a stable product was found, and the other five were off by 0.8 eV on average (about 80%). These checks, and any counts of repeated searches, are from calculations in our DFT code, another code. The quickest 26 of 28 steps that were searched afresh in both codes had the same sort of outcome, though in one a search found only a part of the path. Their r²SCAN+rVV10 barriers and other energies differed by a mean 0.018 eV (under 2%), and by at most 0.05 eV but for two reaction energies (0.13 and 0.28 eV), whose searches probably found different products. The other 2 weren't compared.", "In a random 44 steps with a whole barrier, a harder search from another seed moved that by a mean 0.04 eV (3%), and lowered no highest saddle by over 0.05 eV, but in two it found only a barrier 0.3 or 0.5 eV (5 or 48%) higher. Of eight with a partial or stray path, it lowered one by 1.05 eV (75% of those barriers' mean). Of 11 with no barrier, it gave a saddle in one. ", "Energies are electronic ones, extrapolated to no smearing, with no zero-point, thermal or entropy terms and no spin–orbit coupling. They hold for this slab and coverage, and the slab's size wasn't varied for this case.", "A surface that earlier steps prepared may not be in its lowest form. "], "doubts": ["The crystal's own narrow channels run straight through the slab, to its held back.", "Some of these results are doubtful; see the notes after them."], "reacting_bonds": {"mechanism_searched": "The reacting Si atom gains F, and the N atom from which it parts gains CHF₂.", "site_and_mechanism": "directly", "bonds_to_form": ["Si85–F164", "N94–C162"], "bonds_to_break": ["F164–C162", "Si85–N94"]}, "outcome": "Two saddles were found on the path.", "values": [{"quantity": "barrier, for a later part of the step", "definition": "The energy of saddle 1 less that of the adsorbed complex. It's the path's largest rise from a minimum to a later saddle. The path itself starts 0.17 eV above the latter, and no barrier between those two was calculated.", "eV": {"r²SCAN+rVV10": 3.36, "HSE06-D3(BJ)": 3.86, "rev-vdW-DF2": 3.27, "RPBE": 3.87, "ωB97M-V on a cluster": null, "r²SCAN+rVV10 on a finer k-mesh": 3.36}, "agreement": "The slab's 3 methods with dispersion span 0.59 eV, or 18% of r²SCAN+rVV10's value.", "zero_point_term_to_add_eV": {"r²SCAN+rVV10": -0.08}}, {"quantity": "saddle's energy from the gas, for a later part of the step", "definition": "The energy of saddle 1 less that of the reactants apart. It's negative where the saddle lies below the gas's level.", "eV": {"r²SCAN+rVV10": 2.93, "HSE06-D3(BJ)": 3.51, "rev-vdW-DF2": 2.9, "RPBE": 3.92, "ωB97M-V on a cluster": 3.45, "r²SCAN+rVV10 on a finer k-mesh": 2.92}, "agreement": "The slab's 3 methods with dispersion agree on the sign, and span 0.61 eV, or 21% of r²SCAN+rVV10's value. RPBE, without dispersion, has the same sign as r²SCAN+rVV10.", "zero_point_term_to_add_eV": {"r²SCAN+rVV10": -0.06}}, {"quantity": "reverse barrier, for a part of the step", "definition": "The energy of saddle 1 less that of the path's end. It's the largest such rise on the way back from the path's end.", "eV": {"r²SCAN+rVV10": 3.63, "HSE06-D3(BJ)": 3.96, "rev-vdW-DF2": 3.49, "RPBE": 3.99, "ωB97M-V on a cluster": 4.01, "r²SCAN+rVV10 on a finer k-mesh": 3.63}, "agreement": "The slab's 3 methods with dispersion span 0.47 eV, or 13% of r²SCAN+rVV10's value.", "zero_point_term_to_add_eV": {"r²SCAN+rVV10": -0.09}}, {"quantity": "largest rise", "definition": "Each method's own largest rise from one state to a later one, between the reactants and the products, among the states that it calculated. In r²SCAN+rVV10 it's from the adsorbed complex to saddle 1.", "eV": {"r²SCAN+rVV10": 3.36, "HSE06-D3(BJ)": 3.86, "rev-vdW-DF2": 3.27, "RPBE": 3.92, "ωB97M-V on a cluster": null, "r²SCAN+rVV10 on a finer k-mesh": 3.36}, "agreement": "The slab's 3 methods with dispersion span 0.59 eV, or 18% of r²SCAN+rVV10's value.", "zero_point_term_to_add_eV": {"r²SCAN+rVV10": -0.08}}, {"quantity": "adsorption energy", "definition": "The energy of the adsorbed complex less that of the reactants apart. It's negative where the gas binds, before it reacts. Only places near the reacting sites were searched.", "eV": {"r²SCAN+rVV10": -0.43, "HSE06-D3(BJ)": -0.35, "rev-vdW-DF2": -0.36, "RPBE": 0.04, "ωB97M-V on a cluster": null, "r²SCAN+rVV10 on a finer k-mesh": -0.44}, "agreement": "The slab's 3 methods with dispersion agree on the sign, and span 0.08 eV, or 19% of r²SCAN+rVV10's value. RPBE, without dispersion, has the opposite sign to r²SCAN+rVV10.", "zero_point_term_to_add_eV": {"r²SCAN+rVV10": 0.02}}, {"quantity": "reaction energy", "definition": "The energy of the products apart less that of the reactants apart. It's negative where the step releases energy. The surface after was relaxed from this path's end, and may not be in its lowest form.", "eV": {"r²SCAN+rVV10": -0.28, "HSE06-D3(BJ)": -0.09, "rev-vdW-DF2": -0.29, "RPBE": -0.39, "ωB97M-V on a cluster": -0.18, "r²SCAN+rVV10 on a finer k-mesh": -0.28}, "agreement": "The slab's 3 methods with dispersion agree on the sign, and span 0.20 eV, or 71% of r²SCAN+rVV10's value. RPBE, without dispersion, has the same sign as r²SCAN+rVV10.", "zero_point_term_to_add_eV": {"r²SCAN+rVV10": 0.0}}, {"quantity": "reaction energy to the lowest product found", "definition": "The same equation's energy, to the lowest product of a separate search over sites and conformers, which a learned potential proposed and DFT relaxed. No path to that product was calculated. This case's series take this value. Its route or site: directly. In it N94 is bonded to C162, Si91 and Si88; C162 is bonded to H163, F165, N94 and F166.", "eV": {"r²SCAN+rVV10": -0.48, "HSE06-D3(BJ)": -0.3, "rev-vdW-DF2": -0.48, "RPBE": -0.54, "r²SCAN+rVV10 on a finer k-mesh": -0.48}, "agreement": "The slab's 3 methods with dispersion agree on the sign, and span 0.18 eV, or 38% of r²SCAN+rVV10's value. RPBE, without dispersion, has the same sign as r²SCAN+rVV10."}, {"quantity": "reaction energy before anything leaves", "definition": "The energy of the path's end less that of the reactants apart.", "eV": {"r²SCAN+rVV10": -0.7, "HSE06-D3(BJ)": -0.45, "rev-vdW-DF2": -0.58, "RPBE": -0.07, "ωB97M-V on a cluster": -0.56, "r²SCAN+rVV10 on a finer k-mesh": -0.71}, "agreement": "The slab's 3 methods with dispersion agree on the sign, and span 0.25 eV, or 36% of r²SCAN+rVV10's value. RPBE, without dispersion, has the same sign as r²SCAN+rVV10.", "zero_point_term_to_add_eV": {"r²SCAN+rVV10": 0.03}}, {"quantity": "desorption energy of what leaves", "definition": "The energy of the products apart less that of the path's end. It includes the surface's relaxation afterwards, and no barrier to it was searched for. In r²SCAN+rVV10 its surface after the step lies 0.19 eV above the lowest product found, so a better way to the gas may need up to that much less.", "eV": {"r²SCAN+rVV10": 0.42, "HSE06-D3(BJ)": 0.36, "rev-vdW-DF2": 0.29, "RPBE": -0.32, "ωB97M-V on a cluster": 0.38, "r²SCAN+rVV10 on a finer k-mesh": 0.42}, "agreement": "The slab's 3 methods with dispersion agree on the sign, and span 0.13 eV, or 31% of r²SCAN+rVV10's value. RPBE, without dispersion, has the opposite sign to r²SCAN+rVV10.", "zero_point_term_to_add_eV": {"r²SCAN+rVV10": -0.03}}], "notes": ["ωB97M-V on a cluster gave no energy for the adsorbed complex. That calculation wasn't run."], "states": {"about": "All of these are r²SCAN+rVV10's, unless a key names another method. An atom's number is its place in the cell, and a bonded neighbour is any atom within about 1.3 times the sum of the covalent radii, which at a saddle can be a mere contact. Energies count from the surface before the step, with any arriving gas far away. An imaginary wavenumber is from DFT's curvature along a direction that the optimiser's model gave, so its size is roughly a lower limit. Stiff vibrations are the harmonic ones above 1300 cm⁻¹, of the atoms around the reacting bonds alone. A slab's gap and edges are those of the whole thin slab at its k-points, surface states and underside included, so they aren't the material's own. Where a molecule has no bound empty level, its LUMO is a state of its box. The dipole is the whole cell's, and is positive where its positive end is on top. Bader's charges are from VASP's smooth valence density, in basins that critic2 found, and in tests lay up to 0.23 e from those of our DFT code (about 6% of Si's, and 10% of H's). ", "in_order": [{"state": "the surface before the step", "is": "a minimum", "lengths_Å": {"Si85–N94": 1.74}, "bonded_neighbours_Å": {"Si85": "F157 1.61, F160 1.62, F158 1.64, N94 1.74, N148 2.06", "N94": "Si91 1.72, Si85 1.74, Si88 1.74"}, "bader_charges_e": {"Si85": 3.22, "N94": -2.29}, "gap_eV": {"r²SCAN+rVV10": 4.07, "HSE06-D3(BJ)": 4.6}, "band_edges_from_the_vacuum_eV": {"r²SCAN+rVV10": {"highest_filled": -4.97, "lowest_empty": -0.9}, "HSE06-D3(BJ)": {"highest_filled": -5.58, "lowest_empty": -0.98}}, "dipole_e_Å": 0.16}, {"state": "the arriving gas", "is": "a molecule of CHF₃", "lengths_Å": {"F164–C162": 1.34}, "stiff_vibrations_per_cm": [1368, 1372, 3106], "bonded_neighbours_Å": {"F164": "C162 1.34"}, "bader_charges_e": {"C162": 1.88, "F164": -0.67}, "homo_lumo_gap_eV": {"r²SCAN+rVV10": 9.81, "HSE06-D3(BJ)": 10.62}}, {"state": "the adsorbed complex", "is": "a minimum off the path, the lowest that was found with the gas whole, which may lie at another site", "energy_eV": -0.43, "lengths_Å": {"F164–C162": 1.33, "H163–F158": 2.27, "F165–H156": 2.45}, "stiff_vibrations_per_cm": [1347, 1375, 3155], "bonded_neighbours_Å": {"H156": "N150 1.01", "F158": "Si85 1.66", "H163": "C162 1.09", "F164": "C162 1.33", "F165": "C162 1.35"}, "bader_charges_e": {"H156": 0.44, "F158": -0.86, "C162": 1.82, "H163": 0.18, "F164": -0.67, "F165": -0.68, "sum over the atoms from the gas": -0.02}, "gap_eV": {"r²SCAN+rVV10": 4.18, "HSE06-D3(BJ)": 4.75}, "dipole_e_Å": -0.06}, {"state": "the path's start", "is": "a minimum", "energy_eV": -0.26, "lengths_Å": {"Si85–F164": 4.66, "N94–C162": 4.96, "F164–C162": 1.34, "Si85–N94": 1.68}, "other_bonds_since_the_reactants": "Si85–N148 parted"}, {"state": "saddle 1", "is": "a saddle", "energy_eV": 2.93, "lengths_Å": {"Si85–F164": 1.68, "N94–C162": 2.54, "F164–C162": 2.41, "Si85–N94": 1.83}, "angles_deg": {"C162–F164–Si85": 99, "N94–Si85–F164": 94, "F164–C162–N94": 62, "Si85–N94–C162": 91}, "stiff_vibrations_per_cm": [1382, 3081], "bonded_neighbours_Å": {"N94": "Si85 1.83, Si91 1.83, Si88 1.84", "C162": "H163 1.09, F166 1.28, F165 1.28", "F164": "Si85 1.68"}, "bader_charges_e": {"Si85": 3.25, "N94": -2.04, "C162": 1.46, "F164": -0.85}, "gap_eV": {"r²SCAN+rVV10": 0.72, "HSE06-D3(BJ)": 1.57}, "dipole_e_Å": 0.3, "other_bonds_since_the_reactants": "Si85–N148 parted"}, {"state": "intermediate 1", "is": "a minimum", "energy_eV": 1.86, "lengths_Å": {"Si85–F164": 1.64, "N94–C162": 1.49, "F164–C162": 2.57, "Si85–N94": 1.99}, "other_bonds_since_the_reactants": "Si85–N148 parted"}, {"state": "saddle 2", "is": "a saddle", "energy_eV": 1.91, "lengths_Å": {"Si85–F164": 1.62, "N94–C162": 1.48, "F164–C162": 2.61, "Si85–N94": 2.1}, "angles_deg": {"C162–F164–Si85": 83, "N94–Si85–F164": 86, "F164–C162–N94": 71, "Si85–N94–C162": 107}, "stiff_vibrations_per_cm": [1377, 1407, 3059], "bonded_neighbours_Å": {"N94": "C162 1.48, Si88 1.93, Si85 2.10, Si91 2.11", "C162": "H163 1.09, F166 1.36, F165 1.38, N94 1.48", "F164": "Si85 1.62"}, "bader_charges_e": {"Si85": 3.25, "N94": -1.73, "C162": 1.47, "F164": -0.84}, "gap_eV": {"r²SCAN+rVV10": 3.96, "HSE06-D3(BJ)": 4.75}, "dipole_e_Å": -0.12, "other_bonds_since_the_reactants": "Si85–N148 parted"}, {"state": "the path's end", "is": "a minimum", "energy_eV": -0.7, "lengths_Å": {"Si85–F164": 1.56, "N94–C162": 1.39, "F164–C162": 3.77, "Si85–N94": 4.79}, "stiff_vibrations_per_cm": [1319, 1464, 3119], "bonded_neighbours_Å": {"N94": "C162 1.39, Si91 1.79, Si88 1.79", "C162": "H163 1.09, N94 1.39, F166 1.39, F165 1.42", "F164": "Si85 1.56"}, "bader_charges_e": {"Si85": 3.29, "N94": -1.88, "C162": 1.49, "F164": -0.82}, "gap_eV": {"r²SCAN+rVV10": 3.91, "HSE06-D3(BJ)": 4.42}, "dipole_e_Å": 0.33, "other_bonds_since_the_reactants": "Si85–N148 parted"}, {"state": "the surface after the step", "is": "a minimum", "lengths_Å": {"N94–C162": 1.39}, "stiff_vibrations_per_cm": [1304, 1445, 3077], "bonded_neighbours_Å": {"N94": "C162 1.39, Si91 1.79, Si88 1.79", "C162": "H163 1.09, F166 1.37, F165 1.43, N94 1.39"}, "bader_charges_e": {"N94": -1.87, "C162": 1.52}, "gap_eV": {"r²SCAN+rVV10": 3.97, "HSE06-D3(BJ)": 4.47}, "band_edges_from_the_vacuum_eV": {"r²SCAN+rVV10": {"highest_filled": -4.67, "lowest_empty": -0.7}, "HSE06-D3(BJ)": {"highest_filled": -5.27, "lowest_empty": -0.8}}, "dipole_e_Å": 0.41}, {"state": "the leaving gas", "is": "a molecule of SiF₄", "lengths_Å": {"Si85–F164": 1.56}, "bonded_neighbours_Å": {"F164": "Si85 1.56"}, "bader_charges_e": {"Si85": 3.3, "F164": -0.82}, "homo_lumo_gap_eV": {"r²SCAN+rVV10": 10.5, "HSE06-D3(BJ)": 11.51}}]}, "structures": {"about": "Positions in Å of the reacting groups and the atoms that hold them, with the vacuum along +z. The minima and saddles are r²SCAN+rVV10's. The slab is periodic in its plane, so two bonded atoms may be printed a cell apart."}, "notes_on_the_results": {"doubts": ["By the path's start, Si85–N148 parted too. The equation doesn't show that, and the energies include it.", "By the path's start F158 and F160 have already moved by over 1 Å, with Si85–N148 parted. No saddle was located for that, and one may lie higher."]}, "run_times": ["search for the lowest product with the learned potential PET-MAD and D3(BJ), 4 runs (159 to 166 atoms): 467 to 945 s each on 16 vCPUs (AMD EPYC, Intel Xeon).", "relaxations with the learned potential PET-MAD and D3(BJ) (161 atoms): 590 s on 8 vCPUs (Intel Xeon).", "search for the step's paths with the learned potential PET-MAD and D3(BJ) (166 atoms): 11,747 s on 16 vCPUs (Intel Xeon).", "starts for a second search with the learned potential PET-MAD and D3(BJ) (166 atoms): 940 s on 8 vCPUs (AMD EPYC).", "searches for saddles and their ends with a learned potential, and not DFT (166 atoms): 325 s on one shared H100.", "first guesses at the step's saddles with the learned potential PET-MAD and D3(BJ) (166 atoms): 1,006 s on 16 vCPUs (AMD EPYC).", "relaxations with a learned potential, and not DFT (161 atoms): 43 s on one shared H100.", "checks of the proposed structures with the learned potential PET-MAD and D3(BJ) (166 atoms): 94 s on 8 vCPUs (AMD EPYC).", "single points of a molecule or a capped cluster in HSE06-D3(BJ), ωB97M-V, r²SCAN+rVV10, in a triple-zeta basis, in PySCF, 4 runs (5 to 15 atoms): 31 to 106 s each on 8 vCPUs (Intel Xeon).", "single points of a molecule or a capped cluster in HSE06-D3(BJ), ωB97M-V, r²SCAN+rVV10, in a triple-zeta basis, in PySCF, 3 runs (20 atoms): 123 to 188 s each on 16 vCPUs (AMD EPYC, Intel Xeon)."]}